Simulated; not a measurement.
{"film": "amorphous In–Ga–Zn oxide (In:Ga:Zn = 5:1:6)", "defect": "one added H", "method": "Plane-wave PAW DFT in VASP 6.6.1, with the potentials In_d, Ga_d_GW, Zn, O and H, at 450 eV, in a periodic amorphous cell of about 72 metal atoms, made self-consistent at the one k-point (¼, ¼, ¼). Each run begins with a rough one in PBEsol, which in a charged cell gives a BRMIX warning, as it starts from neutral atoms. Every run is a single point at a structure that r²SCAN relaxed in our DFT code, in a cell that a learned potential had quenched. A defect's structure is a minimum from a search about one site. It needn't be the lowest there, nor its charge the stable one. The cell has one defect for about 100 O, and a uniform background cancels any charge. Its O are matched to the perfect film's by the least movement, which also names any vacant site, and a distance from the defect is from the nearest of that site and its H. r²SCAN and LAK are meta-GGAs, and HSE06 is a screened hybrid. A shift is a core electron's binding energy, as XPS sees it, less its element's mean in the perfect cell. An initial-state shift has no hole, and is that of the depth of r²SCAN's 1s level, for the metals too. A shift with the hole comes from the cost in total energy of taking an electron from one atom's O 1s, In 3d, Ga 2p or Zn 2p shell and out of the cell, while the valence electrons relax, without spin, and the atoms and the other core electrons are held. That cost less the 1s level's depth is set against its mean over eight O, or two atoms of that metal, drawn at random from the perfect cell, and the difference is added to the initial-state shift. A defect's cell is aligned with the perfect one on the levels of the half of the atoms that lie furthest from the defect. The atoms described are any hydroxyl's O, the nearest metal to any H on metal and, where electrons are trapped, the nearby metal or pair of metals whose spheres gain most s electrons in r²SCAN. Beside an H, those must also match the metals that hold the electrons in our DFT code. If that leaves no O or no metal, the most changed one is added, which is that within 4 Å whose 1s level the defect moves most, up or down. In, Ga and Zn count as bonded to O within 2.65, 2.35 and 2.5 Å, and to H within 2.45, 2.2 and 2.25, and H to O within 1.3.", "film's_making": "The film is modelled by 7 cubic, periodic and stoichiometric cells of 162 atoms, with no surface and no hydrogen of their own. A learned potential cooled each from a melt, at 10 K/ps from 1,900 to 700 K, at no pressure. 1 more of this film's cells was dropped for beginning to crystallise. r²SCAN relaxed the cells to zero pressure, though a cube keeps a shear stress of about 1 GPa, and aged them: it put a vacancy (neutral, and +2) or a proton at each O, or a hydride beside each metal atom, relaxed, undid that and relaxed again, and kept any form that was over 0.04 eV lower with no O–O or metal–metal bond. A wider search can still find lower ones. A sputtered or ALD film isn't made so, and its structure may differ.", "known_errors": "An initial-state shift can have the wrong sign beside a defect: in our first 450 or so defects, r²SCAN's hole added 0.4 to 1.0 eV at a hydroxyl, and took 0.3 to 1.0 eV from a metal with trapped electrons, 0.2 ± 0.1 from a hydride's metal and 0.1 ± 0.2 from an O beside a vacancy. Beside a charged defect that was alone, with no free carriers, the shifts would be roughly 0.2 eV higher for each positive charge and lower for each negative one, which can be 100% of them, and that isn't added. The few drawn atoms leave the zero of the shifts with a hole unsure by about 0.04 eV, or 8% of a shift of 0.5 eV. In five defects' cells, a cutoff of 600 eV or four k-points moved r²SCAN's shifts by at most 0.01 eV, or 2% of their mean size. Between gases, such shifts were within about 5% of those of PySCF with all electrons, though each metal had only two or three gases. No larger cell was tried, and no second code has repeated a film.", "lab_check": "Against hydroxyls' measured O 1s shifts in eight crystalline hydroxides and oxyhydroxides, r²SCAN's were 14% (0.16 eV) off on average, mostly too small, which passes our bar of 25%. LAK's and HSE06's were 12% off. In amorphous InGaZnO₄, ZnGa₂O₄ and ZnAl₂O₄, seven separations of O 1s from a metal's line, less the same in that metal's own oxide, were 92% (0.23 eV) off in r²SCAN, which misses that bar, though the sources themselves scatter by 0.1 to 0.3 eV. The shifts of metal–metal bonds in GaSe and InSe had the right sign and were 33% too small, but are too few for a test. No shift at a vacancy or a hydride was checked.", "series": "XPS shifts: added H atoms in amorphous In–Ga–Zn oxide (In:Ga:Zn = 5:1:6)", "cell": {"name": "cell 4, site 151", "atoms_with_no_defect": "In30 Ga6 Zn36 O90", "side_Å": 12.75, "film's_density_g/cm³": 6.14}, "charge": "+1", "hydrogen_is": "a hydroxyl", "atoms_within_4_Å_of_the_defect_or_described_below,_by_their_numbers_in_this_cell,_xyz_in_Å": "H 162: 0.00 0.00 0.00; O 102: 0.34 0.92 -0.02; O 122: -0.82 -1.78 0.49; Zn 41: 0.75 -2.36 -0.41; Zn 42: 1.85 0.01 1.81; In 11: -0.95 1.82 1.60; In 2: 0.96 1.53 -1.93; O 103: -2.57 0.61 0.52; O 127: 0.64 -1.52 -2.20; O 104: 2.31 -1.43 0.45; In 29: -2.51 -1.22 -0.52; O 134: 0.07 0.47 2.84; O 151: -2.32 -0.39 -2.39; Ga 30: -0.76 -0.93 -3.18; O 109: -1.35 3.33 0.08; O 92: -0.28 0.90 -3.49; Zn 43: 3.42 -0.69 -0.96; Zn 50: -2.89 2.18 -0.52; O 99: 2.94 1.03 -1.95; O 126: 3.00 1.56 1.54; Zn 59: -1.00 -3.05 1.94", "atoms": [{"line": "O 1s of atom 102", "is": "a hydroxyl's O", "neighbours_(and_how_many_O_each_metal_has)": "In at 2.10 Å (4 O), In at 2.26 Å (6 O); H at 0.979 Å", "from_the_defect_Å": 0.98, "in_the_perfect_film": "In at 2.06 Å (4 O), Zn at 2.10 Å (4 O), In at 2.19 Å (6 O), In at 2.32 Å (5 O)", "moved_from_there_Å": 0.83, "initial-state_shift_in_r²SCAN_eV": 1.09, "of_which_the_change_from_the_perfect_film_eV": 0.85, "shift_with_the_hole_eV": {"r²SCAN": 1.82, "LAK": 2.01, "HSE06": 1.88}}, {"line": "In 3d of atom 2", "is": "the most changed metal within 4 Å", "neighbours": "O at 2.03, 2.07, 2.09 and 2.10 Å; nearest metal Zn at 3.23 Å", "from_the_defect_Å": 2.64, "in_the_perfect_film": "O at 2.05, 2.06, 2.08 and 2.12 Å; nearest metal Zn at 3.17 Å", "moved_from_there_Å": 0.12, "initial-state_shift_in_r²SCAN_eV": 0.78, "of_which_the_change_from_the_perfect_film_eV": 0.2, "shift_with_the_hole_eV": {"r²SCAN": 0.8, "LAK": 0.8, "HSE06": 0.91}}], "other_atoms_within_4_Å": {"columns": "the atom (and its neighbours), its distance from the defect in Å, its initial-state shift in r²SCAN, and the change in that from the perfect film, in eV", "rows": ["O 122 (InZn2) 2.02 0.07 0.21", "Zn 41 (4 O) 2.51 0.04 0.19", "Zn 42 (4 O) 2.59 0.20 0.09", "In 11 (6 O) 2.60 -0.07 0.14", "O 103 (In2Zn2) 2.70 0.12 -0.08", "O 127 (InGaZn) 2.75 0.48 0.04", "O 104 (Zn4) 2.75 0.06 -0.03", "In 29 (4 O) 2.84 0.01 0.03", "O 134 (In2Zn2) 2.88 0.14 0.08", "O 151 (In2Ga) 3.36 0.24 -0.02", "Ga 30 (4 O) 3.40 0.20 0.00", "O 109 (InZn3) 3.60 0.38 0.13", "O 92 (In2GaZn) 3.62 0.99 -0.02", "Zn 43 (4 O) 3.62 -0.11 0.00", "Zn 50 (4 O) 3.66 0.23 0.00", "O 99 (InZn3) 3.67 0.27 0.14", "O 126 (In2Zn, was In2Zn2) 3.71 -0.43 -0.05", "Zn 59 (4 O) 3.75 -0.02 0.10"]}, "initial-state_shifts_in_r²SCAN_of_the_cell's_89_O_other_than_a_hydroxyl's": {"mean_change_from_the_perfect_film_of_the_10_within_4_Å_eV": 0.04, "greatest_eV": {"here": 0.99, "at_the_same_sites_in_the_perfect_film": 1.01}, "number_over_+0.8_eV": {"here": 1, "at_the_same_sites_in_the_perfect_film": 1}}, "rough_addition_to_the_shifts_beside_the_defect_if_it_were_alone,_with_no_background_or_free_carriers,_as_a_point_charge_in_the_film's_calculated_static_permittivity_eV": 0.19, "mean_seconds_for_one_hole_on_16_vCPUs,_with_the_last_two_starting_from_r²SCAN's_orbitals": {"the start in PBEsol": 256, "r²SCAN": 394, "LAK": 462, "HSE06": 2391}, "run_times": ["r²SCAN ground state, with core levels and field gradients, in VASP, 2 runs (162 to 163 atoms): 558 to 791 s each on 16 vCPUs (AMD EPYC).", "single points with a core hole in r²SCAN, then LAK, then HSE06, in VASP, 2 runs (163 atoms): 3,423 to 3,585 s each on 16 vCPUs (AMD EPYC, Intel Xeon).", "LAK ground state, with core levels and field gradients, in VASP (163 atoms): 493 s on 16 vCPUs (AMD EPYC).", "HSE06 ground state, with core levels and field gradients, in VASP (163 atoms): 3,264 s on 16 vCPUs (AMD EPYC)."]}